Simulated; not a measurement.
{"subject": "Diffusion of Co along the coincidence interface of Cu(111) with two sheets of 2H-MoS2", "series": ["Solutes and the host's own atoms diffusing along the coincidence interface of Cu(111) with two sheets of 2H-MoS2, in which the moving element changes", "Diffusion of Co along interfaces of Cu (fcc), in which the liner or cap changes"], "method": "Plane-wave PAW r²SCAN+rVV10, at a cutoff of 510 eV, with no spin–orbit coupling, zero-point energy, tunnelling or entropy. The periodic cell has 186 sites and one defect, 11.0 Å from its images. Its size is fixed, as are the atoms at its second interface, 12.5 Å away through the Cu and 11.8 Å on the other side. The sheets were kept from sliding as a whole. The perfect crystal's cell has 108 sites, and meshes that are about as dense. A learned potential proposed the defect's forms and the hops between them, some of several atoms at once, from 4.5 Å into the Cu, where heights are negative, to 1.0 Å beyond the interface. The guest wasn't tried on the sites of the MoS2 or inside that, where it may lie lower. An optimiser of ours then relaxed on r²SCAN+rVV10's forces the forms that might be lowest, and the forms and saddles of the lowest routes, aiming at 0.03 eV/Å, on 4 k-points and with a Gaussian smearing of 0.25 eV. It passed by those of the host's hops that the potential, corrected by the case's DFT results, put about 0.3 eV or more under their route's top. Hops in which atoms pass from site to site in a ring round the cell were left out. Each relaxed hop was traced from end to end, in steps that move no atom by more than about 1 Å, so a short one may have no points but its ends and its top. No frequencies were calculated. Each energy is a single point on 24 k-points, with a search for lower electronic states, extrapolated from a smearing of 0.15 eV. There the program solves a few k-points and interpolates to the rest, and the search's trials take a coarser mesh. The other methods are such single points on r²SCAN+rVV10's deciding structures, on 24 k-points, scaled to their own volume of Cu: rev-vdW-DF2 (390 eV, lengths × 1.0138) and RPBE+D4 (390 eV, lengths × 0.998). Lengths, charges and moments are r²SCAN+rVV10's. A route is a chain of hops that carries Co on without end, at least partly along the named direction, and its migration barrier is its highest point over that defect's lowest form. A guest and its vacancy or extra atom travel together, within about half the cell's width, so routes on which they part are left out. Each activation energy counts from the lowest state in its own cell, so where the interface binds the mover it can have a higher one than the crystal and still carry more. An activation energy adds the cost of forming that defect from the lowest state of Co in the same cell, with the host's atoms taken from or given to the perfect crystal.", "known_errors": "In random cases without a gap, a second search, twice as hard and on another potential, changed the easiest direction's value by 0.03 eV on average (2% of the mean value), and by over 0.1 eV in 4 of 32, and the other direction's by 0.02 eV on average (1% of the mean value), and by over 0.1 eV in 3 of 32. In tests, mostly of metals' grain boundaries, a new search in a cell of about twice the area changed the easiest direction's value by 0.15 eV on average (8% of the mean value), and by over 0.1 eV in 7 of 12, and the other direction's by 0.13 eV on average (6% of the mean value), and by over 0.1 eV in 3 of 11. One ordered boundary or interface at 0 K isn't a real one, which is more disordered and has many routes.", "lab_check": "This sort missed its lab check, of activation energies along wires' interfaces. Differences between liners or caps were off by 0.39 eV, or 128% of their measured size. Real liners and caps are often amorphous, and ours are crystals.", "clean_interface": {"method": "r²SCAN+rVV10", "surface_cells_of_wire_and_partner": [19, 12], "angle_between_their_shortest_lattice_vectors_deg": 6.6, "wire_strain_percent": 0, "partner_principal_strains_percent": [-0.2, -0.2], "wire_thickness_A": 12.5, "partner_thickness_A": 11.7, "wire_atoms_in_a_full_layer": 19, "wire_atoms_added_at_the_interface": 0, "wires_outer_layers": [{"atoms": 19, "spacing_from_the_partners_first_layer_A": 2.32}], "pairs_across_the_interface": {"Cu-Mo": {"shortest_A": 3.98}, "Cu-S": {"shortest_A": 2.3, "within_2.84_A": {"pairs_per_nm2": 17.3, "mean_A": 2.55}}}, "work_of_separation_J_m2": 1.04, "work_of_parting_one_layer_within_the_wire_J_m2": 3.53, "found_by": "learned potentials' searches over translations and the number of the wire's atoms, with the lowest forms relaxed in r²SCAN+rVV10. The orientation and termination were chosen, and the interface was kept sharp."}, "in_the_perfect_crystal": [{"defect": "Co on a site", "searched": {"PET-OMAT": {"starts": 5, "forms": 1}, "r²SCAN+rVV10": {"forms": 1}}, "forms": [{"form": "A", "Co": {"neighbours_A": {"Cu": [2.52, 2.52, 2.52, 2.52, 2.52, 2.52, 2.52, 2.52, 2.52, 2.52, 2.52, 2.52]}, "next_atom_beyond_those_A": 3.56, "Voronoi_volume_A3": 11.3, "from_the_nearest_Cu_site_A": 0.0, "Bader_charge_e": 0.19, "moment_muB": 1.82}, "over_the_lowest_form_eV": {"r²SCAN+rVV10": 0.0}}], "lowest_form_over_the_lowest_state_of_Co_here_eV": {"r²SCAN+rVV10": 0.0, "rev-vdW-DF2": 0.0, "RPBE+D4": 0.0}}, {"defect": "Co in place of Cu, with one Cu vacancy", "searched": {"PET-OMAT": {"starts": 20, "forms": 6, "paths": 9}, "r²SCAN+rVV10": {"forms": 6, "paths": 7, "further_tops_looked_at": 1}}, "forms": [{"form": "A", "Co": {"neighbours_A": {"Cu": [2.52, 2.52, 2.52, 2.52, 2.52, 2.52, 2.52, 2.52, 2.52, 2.53, 2.53, 2.53]}, "next_atom_beyond_those_A": 3.55, "Voronoi_volume_A3": 11.3, "from_the_nearest_Cu_site_A": 0.0, "Bader_charge_e": 0.19, "moment_muB": 1.82}, "emptiest_Cu_site_before_it_was_emptied": {"neighbours_A": {"Cu": [2.52, 2.52, 2.52, 2.52, 2.52, 2.52, 2.52, 2.52, 2.52, 2.52, 2.52, 2.52]}, "next_atom_beyond_those_A": 3.56, "Voronoi_volume_A3": 11.3}, "nearest_atom_to_that_site_now_A": 2.48, "Co_to_that_A": 6.66, "over_the_lowest_form_eV": {"r²SCAN+rVV10": 0.0}}, {"form": "B", "Co": {"neighbours_A": {"Cu": [2.51, 2.51, 2.52, 2.52, 2.52, 2.52, 2.52, 2.52, 2.52, 2.52, 2.52, 2.52]}, "next_atom_beyond_those_A": 3.55, "Voronoi_volume_A3": 11.3, "from_the_nearest_Cu_site_A": 0.0, "Bader_charge_e": 0.19, "moment_muB": 1.82}, "emptiest_Cu_site_before_it_was_emptied": {"neighbours_A": {"Cu": [2.52, 2.52, 2.52, 2.52, 2.52, 2.52, 2.52, 2.52, 2.52, 2.52, 2.52, 2.52]}, "next_atom_beyond_those_A": 3.56, "Voronoi_volume_A3": 11.3}, "nearest_atom_to_that_site_now_A": 2.48, "Co_to_that_A": 5.63, "over_the_lowest_form_eV": {"r²SCAN+rVV10": 0.01}}, {"form": "C", "Co": {"neighbours_A": {"Cu": [2.49, 2.49, 2.49, 2.49, 2.51, 2.51, 2.53, 2.53, 2.53, 2.53, 2.55]}, "next_atom_beyond_those_A": 3.5, "Voronoi_volume_A3": 12.1, "from_the_nearest_Cu_site_A": 0.04, "Bader_charge_e": 0.2, "moment_muB": 1.85}, "emptiest_Cu_site_before_it_was_emptied": {"neighbours_A": {"Cu": [2.52, 2.52, 2.52, 2.52, 2.52, 2.52, 2.52, 2.52, 2.52, 2.52, 2.52, 2.52]}, "next_atom_beyond_those_A": 3.56, "Voronoi_volume_A3": 11.3}, "nearest_atom_to_that_site_now_A": 2.48, "Co_to_that_A": 2.48, "over_the_lowest_form_eV": {"r²SCAN+rVV10": 0.04}}], "lowest_form_over_the_lowest_state_of_Co_here_eV": {"r²SCAN+rVV10": 1.25, "rev-vdW-DF2": 1.11, "RPBE+D4": 1.7}, "main_hops": [{"hop": 1, "between_forms": ["C", "C"], "atoms_that_move_A": [["Co", 2.44]], "Co_at_the_top": {"neighbours_A": {"Cu": [2.34, 2.34, 2.34, 2.34, 2.7, 2.71, 2.71, 2.71]}, "next_atom_beyond_those_A": 3.29, "Voronoi_volume_A3": 14.2, "Bader_charge_e": 0.3, "moment_muB": 1.94}, "top_over_its_two_ends_eV": {"r²SCAN+rVV10": [0.8, 0.8]}, "top_over_the_lowest_form_eV": {"r²SCAN+rVV10": 0.84}}, {"hop": 2, "between_forms": ["one that isn't listed", "C"], "atoms_that_move_A": [["Cu", 2.45]], "Cu_at_the_top": {"neighbours_A": {"Cu": [2.32, 2.32, 2.32, 2.32, 2.7, 2.7, 2.71], "Co": [2.72]}, "next_atom_beyond_those_A": 3.29, "Voronoi_volume_A3": 14.2, "Bader_charge_e": 0.07, "moment_muB": -0.0}, "top_over_the_lowest_form_eV": {"r²SCAN+rVV10": 0.86}}], "lowest_route_in_any_direction": {"hops_in_a_repeat": 5, "repeat_A": 2.52, "highest_hop": 2, "migration_barrier_eV": {"r²SCAN+rVV10": 0.86, "rev-vdW-DF2": 0.99, "RPBE+D4": 1.03}}}, {"defect": "Co as an interstitial, or on a site beside an interstitial Cu atom", "not_calculated": "The learned potential put this defect's forms, and any routes that it found, over 1 eV above another's."}], "at_the_interface": [{"defect": "Co on a site", "searched": {"PET-OMAT": {"starts": 30, "forms": 14}, "r²SCAN+rVV10": {"forms": 13}}, "forms": [{"form": "A", "Co": {"height_A": -0.05, "neighbours_A": {"S": [2.15, 2.15, 2.15], "Cu": [2.69, 2.69, 2.69, 2.7, 2.7, 2.7], "Mo": [2.7]}, "next_atom_beyond_those_A": 3.46, "Voronoi_volume_A3": 12.3, "from_the_nearest_Cu_site_A": 1.23, "Bader_charge_e": 0.28, "moment_muB": 0.0}, "over_the_lowest_form_eV": {"r²SCAN+rVV10": 0.0}}, {"form": "B", "Co": {"height_A": -1.04, "neighbours_A": {"S": [2.23], "Cu": [2.52, 2.52, 2.53, 2.53, 2.56, 2.56, 2.57, 2.58, 2.59]}, "next_atom_beyond_those_A": 3.55, "Voronoi_volume_A3": 12.3, "from_the_nearest_Cu_site_A": 0.03, "Bader_charge_e": 0.23, "moment_muB": 1.66}, "over_the_lowest_form_eV": {"r²SCAN+rVV10": 0.0}}, {"form": "C", "Co": {"height_A": -3.11, "neighbours_A": {"Cu": [2.51, 2.51, 2.51, 2.51, 2.51, 2.51, 2.51, 2.53, 2.53, 2.55, 2.56, 2.57]}, "next_atom_beyond_those_A": 3.55, "Voronoi_volume_A3": 11.4, "from_the_nearest_Cu_site_A": 0.01, "Bader_charge_e": 0.21, "moment_muB": 1.84}, "over_the_lowest_form_eV": {"r²SCAN+rVV10": 0.01}}, {"form": "D", "Co": {"height_A": -3.15, "neighbours_A": {"Cu": [2.49, 2.51, 2.51, 2.51, 2.51, 2.52, 2.52, 2.53, 2.53, 2.53, 2.55, 2.55]}, "next_atom_beyond_those_A": 3.5, "Voronoi_volume_A3": 11.3, "from_the_nearest_Cu_site_A": 0.02, "Bader_charge_e": 0.21, "moment_muB": 1.83}, "over_the_lowest_form_eV": {"r²SCAN+rVV10": 0.03}}, {"form": "E", "Co": {"height_A": -1.06, "neighbours_A": {"S": [2.28], "Cu": [2.45, 2.51, 2.52, 2.55, 2.56, 2.56, 2.57, 2.58, 2.6]}, "next_atom_beyond_those_A": 3.35, "Voronoi_volume_A3": 12.4, "from_the_nearest_Cu_site_A": 0.08, "Bader_charge_e": 0.25, "moment_muB": 1.72}, "over_the_lowest_form_eV": {"r²SCAN+rVV10": 0.04}}, {"form": "F", "Co": {"height_A": -3.19, "neighbours_A": {"Cu": [2.46, 2.5, 2.51, 2.51, 2.51, 2.51, 2.52, 2.52, 2.53, 2.53, 2.54, 2.54]}, "next_atom_beyond_those_A": 3.47, "Voronoi_volume_A3": 11.3, "from_the_nearest_Cu_site_A": 0.02, "Bader_charge_e": 0.21, "moment_muB": 1.82}, "over_the_lowest_form_eV": {"r²SCAN+rVV10": 0.04}}, {"form": "G", "Co": {"height_A": -3.18, "neighbours_A": {"Cu": [2.48, 2.5, 2.51, 2.51, 2.52, 2.52, 2.52, 2.52, 2.53, 2.54, 2.54, 2.54]}, "next_atom_beyond_those_A": 3.5, "Voronoi_volume_A3": 11.3, "from_the_nearest_Cu_site_A": 0.02, "Bader_charge_e": 0.21, "moment_muB": 1.83}, "over_the_lowest_form_eV": {"r²SCAN+rVV10": 0.05}}, {"form": "H", "Co": {"height_A": -3.25, "neighbours_A": {"Cu": [2.46, 2.49, 2.49, 2.5, 2.5, 2.5, 2.51, 2.52, 2.52, 2.52, 2.53, 2.53]}, "next_atom_beyond_those_A": 3.52, "Voronoi_volume_A3": 11.1, "from_the_nearest_Cu_site_A": 0.02, "Bader_charge_e": 0.2, "moment_muB": 1.81}, "over_the_lowest_form_eV": {"r²SCAN+rVV10": 0.06}}, {"form": "I", "Co": {"height_A": -1.05, "neighbours_A": {"S": [2.36], "Cu": [2.46, 2.5, 2.54, 2.55, 2.55, 2.55, 2.56, 2.57, 2.61]}, "next_atom_beyond_those_A": 3.21, "Voronoi_volume_A3": 12.6, "from_the_nearest_Cu_site_A": 0.11, "Bader_charge_e": 0.28, "moment_muB": 1.81}, "over_the_lowest_form_eV": {"r²SCAN+rVV10": 0.06}}, {"form": "J", "Co": {"height_A": -3.22, "neighbours_A": {"Cu": [2.48, 2.48, 2.5, 2.5, 2.51, 2.51, 2.51, 2.52, 2.52, 2.53, 2.54, 2.55]}, "next_atom_beyond_those_A": 3.5, "Voronoi_volume_A3": 11.2, "from_the_nearest_Cu_site_A": 0.01, "Bader_charge_e": 0.21, "moment_muB": 1.82}, "over_the_lowest_form_eV": {"r²SCAN+rVV10": 0.06}}, {"form": "K", "Co": {"height_A": -1.07, "neighbours_A": {"S": [2.34], "Cu": [2.43, 2.46, 2.52, 2.54, 2.56, 2.57, 2.57, 2.6, 2.61]}, "next_atom_beyond_those_A": 3.23, "Voronoi_volume_A3": 12.5, "from_the_nearest_Cu_site_A": 0.14, "Bader_charge_e": 0.26, "moment_muB": 1.76}, "over_the_lowest_form_eV": {"r²SCAN+rVV10": 0.07}}, {"form": "L", "Co": {"height_A": -3.22, "neighbours_A": {"Cu": [2.48, 2.48, 2.48, 2.5, 2.5, 2.5, 2.53, 2.53, 2.53, 2.54, 2.54, 2.54]}, "next_atom_beyond_those_A": 3.52, "Voronoi_volume_A3": 11.2, "from_the_nearest_Cu_site_A": 0.01, "Bader_charge_e": 0.21, "moment_muB": 1.81}, "over_the_lowest_form_eV": {"r²SCAN+rVV10": 0.07}}, {"form": "M", "Co": {"height_A": -1.07, "neighbours_A": {"Cu": [2.45, 2.5, 2.51, 2.53, 2.54, 2.56, 2.56, 2.57, 2.59], "S": [2.58, 2.86]}, "next_atom_beyond_those_A": 3.34, "Voronoi_volume_A3": 12.7, "from_the_nearest_Cu_site_A": 0.19, "Bader_charge_e": 0.28, "moment_muB": 1.86}, "over_the_lowest_form_eV": {"r²SCAN+rVV10": 0.14}}], "lowest_form_over_the_lowest_state_of_Co_here_eV": {"r²SCAN+rVV10": 0.0, "rev-vdW-DF2": 0.0, "RPBE+D4": 0.0}}, {"defect": "Co in place of Cu, with one Cu vacancy", "searched": {"PET-OMAT": {"starts": 292, "forms": 284, "paths": 322}, "r²SCAN+rVV10": {"forms": 36, "paths": 12, "further_tops_looked_at": 13}}, "forms": [{"form": "A", "Co": {"height_A": -1.09, "neighbours_A": {"S": [2.27], "Cu": [2.46, 2.49, 2.5, 2.55, 2.55, 2.57, 2.57, 2.58, 2.61]}, "next_atom_beyond_those_A": 3.35, "Voronoi_volume_A3": 12.4, "from_the_nearest_Cu_site_A": 0.07, "Bader_charge_e": 0.25, "moment_muB": 1.72}, "emptiest_Cu_site_before_it_was_emptied": {"height_A": -1.28, "neighbours_A": {"Cu": [2.46, 2.46, 2.46, 2.48, 2.48, 2.48, 2.5, 2.5, 2.5]}, "next_atom_beyond_those_A": 3.04, "Voronoi_volume_A3": 12.6}, "nearest_atom_to_that_site_now_A": 2.38, "Co_to_that_A": 4.25, "over_the_lowest_form_eV": {"r²SCAN+rVV10": 0.0}}, {"form": "B", "Co": {"height_A": -0.06, "neighbours_A": {"S": [2.12, 2.14, 2.16], "Cu": [2.63, 2.64, 2.65, 2.67, 2.7], "Mo": [2.69]}, "next_atom_beyond_those_A": 3.41, "Voronoi_volume_A3": 12.7, "from_the_nearest_Cu_site_A": 1.23, "Bader_charge_e": 0.28, "moment_muB": -0.0}, "emptiest_Cu_site_before_it_was_emptied": {"height_A": -1.23, "neighbours_A": {"Cu": [2.44, 2.46, 2.46, 2.48, 2.49, 2.5, 2.53, 2.53, 2.54], "S": [2.81, 2.95]}, "next_atom_beyond_those_A": 3.48, "Voronoi_volume_A3": 12.6}, "nearest_atom_to_that_site_now_A": 2.3, "Co_to_that_A": 2.8, "over_the_lowest_form_eV": {"r²SCAN+rVV10": 0.08}}, {"form": "C", "Co": {"height_A": -1.09, "neighbours_A": {"S": [2.4], "Cu": [2.43, 2.51, 2.51, 2.55, 2.55, 2.56, 2.57, 2.58]}, "next_atom_beyond_those_A": 3.12, "Voronoi_volume_A3": 13.8, "from_the_nearest_Cu_site_A": 0.12, "Bader_charge_e": 0.3, "moment_muB": 1.87}, "emptiest_Cu_site_before_it_was_emptied": {"height_A": -1.15, "neighbours_A": {"Cu": [2.45, 2.48, 2.5, 2.51, 2.52, 2.52, 2.54, 2.54, 2.57], "S": [2.49]}, "next_atom_beyond_those_A": 3.21, "Voronoi_volume_A3": 12.5}, "nearest_atom_to_that_site_now_A": 2.22, "Co_to_that_A": 2.58, "over_the_lowest_form_eV": {"r²SCAN+rVV10": 0.3}}, {"form": "D", "Co": {"height_A": -1.08, "neighbours_A": {"S": [2.37], "Cu": [2.41, 2.47, 2.49, 2.51, 2.52, 2.56, 2.57, 2.6]}, "next_atom_beyond_those_A": 3.1, "Voronoi_volume_A3": 13.3, "from_the_nearest_Cu_site_A": 0.11, "Bader_charge_e": 0.27, "moment_muB": 1.79}, "emptiest_Cu_site_before_it_was_emptied": {"height_A": -1.15, "neighbours_A": {"Cu": [2.44, 2.48, 2.49, 2.52, 2.53, 2.53, 2.53, 2.54, 2.55], "S": [2.5]}, "next_atom_beyond_those_A": 3.26, "Voronoi_volume_A3": 12.5}, "nearest_atom_to_that_site_now_A": 2.25, "Co_to_that_A": 2.61, "over_the_lowest_form_eV": {"r²SCAN+rVV10": 0.31}}], "lowest_form_over_the_lowest_state_of_Co_here_eV": {"r²SCAN+rVV10": 0.39, "rev-vdW-DF2": 0.48, "RPBE+D4": 0.87}, "main_hops": [{"hop": 1, "between_forms": ["one that isn't listed", "one that isn't listed"], "atoms_that_move_A": [["Cu", 2.61]], "Cu_at_the_top": {"height_A": -1.1, "neighbours_A": {"Cu": [2.26, 2.33, 2.67, 2.68], "S": [2.34], "Co": [2.4]}, "next_atom_beyond_those_A": 3.22, "Voronoi_volume_A3": 15.7, "Bader_charge_e": 0.14, "moment_muB": 0.01}, "top_over_the_lowest_form_eV": {"r²SCAN+rVV10": 0.96}}, {"hop": 2, "between_forms": ["D", "C"], "atoms_that_move_A": [["Co", 2.65]], "Co_at_the_top": {"height_A": -1.0, "neighbours_A": {"Cu": [2.31, 2.39, 2.39], "S": [2.5]}, "next_atom_beyond_those_A": 2.78, "Voronoi_volume_A3": 15.8, "Bader_charge_e": 0.41, "moment_muB": 1.95}, "top_over_its_two_ends_eV": {"r²SCAN+rVV10": [0.73, 0.74]}, "top_over_the_lowest_form_eV": {"r²SCAN+rVV10": 1.05}}], "lowest_route_along_[-101]": {"hops_in_a_repeat": 22, "repeat_A": {"[-101]": 1.26, "[1-21]": 10.9}, "highest_hop": 2, "migration_barrier_eV": {"r²SCAN+rVV10": 1.05, "rev-vdW-DF2": 1.54, "RPBE+D4": 1.55}}, "lowest_route_along_[1-21]": {"hops_in_a_repeat": 22, "repeat_A": {"[-101]": 1.26, "[1-21]": 10.9}, "highest_hop": 2, "migration_barrier_eV": {"r²SCAN+rVV10": 1.05, "rev-vdW-DF2": 1.54, "RPBE+D4": 1.55}}}, {"defect": "Co as an interstitial, or on a site beside an interstitial Cu atom", "searched": {"PET-OMAT": {"starts": 188, "forms": 64, "paths": 148}, "r²SCAN+rVV10": {"forms": 8, "paths": 7, "further_tops_looked_at": 2}}, "forms": [{"form": "A", "Co": {"height_A": 0.38, "neighbours_A": {"S": [2.08, 2.08, 2.08], "Cu": [2.33, 2.33, 2.33], "Mo": [2.49]}, "next_atom_beyond_those_A": 3.2, "Voronoi_volume_A3": 10.4, "from_the_nearest_Cu_site_A": 2.15, "Bader_charge_e": 0.22, "moment_muB": -0.0}, "over_the_lowest_form_eV": {"r²SCAN+rVV10": 0.0}}, {"form": "B", "Co": {"height_A": 0.63, "neighbours_A": {"S": [2.02, 2.05, 2.06], "Cu": [2.25]}, "next_atom_beyond_those_A": 2.67, "Voronoi_volume_A3": 11.4, "from_the_nearest_Cu_site_A": 1.9, "Bader_charge_e": 0.25, "moment_muB": 0.0}, "over_the_lowest_form_eV": {"r²SCAN+rVV10": 0.72}}], "lowest_form_over_the_lowest_state_of_Co_here_eV": {"r²SCAN+rVV10": 0.39, "rev-vdW-DF2": 0.16, "RPBE+D4": 0.51}, "main_hops": [{"hop": 1, "between_forms": ["one that isn't listed", "one that isn't listed"], "atoms_that_move_A": [["Co", 1.84]], "Co_at_the_top": {"height_A": 0.31, "neighbours_A": {"S": [2.02, 2.03], "Cu": [2.22, 2.35, 2.5]}, "next_atom_beyond_those_A": 2.67, "Voronoi_volume_A3": 11.5, "Bader_charge_e": 0.31, "moment_muB": 1.04}, "top_over_the_lowest_form_eV": {"r²SCAN+rVV10": 1.53}}, {"hop": 2, "between_forms": ["B", "A"], "atoms_that_move_A": [["Co", 1.89]], "Co_at_the_top": {"height_A": 0.33, "neighbours_A": {"S": [2.01, 2.03], "Cu": [2.17]}, "next_atom_beyond_those_A": 2.56, "Voronoi_volume_A3": 11.9, "Bader_charge_e": 0.31, "moment_muB": 0.92}, "top_over_its_two_ends_eV": {"r²SCAN+rVV10": [0.86, 1.58]}, "top_over_the_lowest_form_eV": {"r²SCAN+rVV10": 1.58}}], "lowest_route_along_[-101]": {"hops_in_a_repeat": 12, "repeat_A": {"[-101]": 1.26, "[1-21]": 10.9}, "highest_hop": 2, "migration_barrier_eV": {"r²SCAN+rVV10": 1.58, "rev-vdW-DF2": 1.44, "RPBE+D4": 1.49}}, "lowest_route_along_[1-21]": {"hops_in_a_repeat": 12, "repeat_A": {"[-101]": 1.26, "[1-21]": 10.9}, "highest_hop": 2, "migration_barrier_eV": {"r²SCAN+rVV10": 1.58, "rev-vdW-DF2": 1.44, "RPBE+D4": 1.49}}}], "result": {"in the perfect crystal": {"carried_in_r²SCAN+rVV10_by": "Co in place of Cu, with one Cu vacancy", "activation_energy_eV": {"r²SCAN+rVV10": 2.11, "rev-vdW-DF2": 2.1, "RPBE+D4": 2.73}}, "along [-101]": {"carried_in_r²SCAN+rVV10_by": "Co in place of Cu, with one Cu vacancy", "activation_energy_eV": {"r²SCAN+rVV10": 1.44, "rev-vdW-DF2": 1.6, "RPBE+D4": 2.0}}, "along [1-21]": {"carried_in_r²SCAN+rVV10_by": "Co in place of Cu, with one Cu vacancy", "activation_energy_eV": {"r²SCAN+rVV10": 1.44, "rev-vdW-DF2": 1.6, "RPBE+D4": 2.0}}, "segregation_energy_eV_negative_if_bound": {"r²SCAN+rVV10": -0.04, "rev-vdW-DF2": -0.31, "RPBE+D4": -0.57}, "easiest_top_over_the_lowest_state_in_the_perfect_crystal_eV": {"r²SCAN+rVV10": 1.4, "rev-vdW-DF2": 1.29, "RPBE+D4": 1.43}, "easiest_direction_less_the_perfect_crystal_eV": {"r²SCAN+rVV10": -0.67, "rev-vdW-DF2": -0.51, "RPBE+D4": -0.73}, "agreement": "The methods agree on the sign. In r²SCAN+rVV10, rev-vdW-DF2 and RPBE+D4 the activation energy is lower along the interface. They span 0.22 eV, or 30% of the largest.", "with_the_segregation_energy_counted": {"about": "That difference plus the segregation energy is the change in the activation energy of the flux of Co, while it's dilute and in equilibrium with the perfect crystal. A strongly bound one soon fills its sites, and then gains less.", "easiest_direction_less_the_perfect_crystal_eV": {"r²SCAN+rVV10": -0.71, "rev-vdW-DF2": -0.82, "RPBE+D4": -1.3}, "agreement": "The methods agree on the sign. In r²SCAN+rVV10, rev-vdW-DF2 and RPBE+D4 that flux has a lower activation energy along the interface. They span 0.59 eV, or 45% of the largest."}, "log10_rates": {"about": "The common logarithm of (kT/h) exp(−E/kT), per second, with that activation energy as E. The prefactor is assumed, and entropies and correlation are left out, so it may be off by a few powers of ten.", "at_100_C": {"easiest direction": {"r²SCAN+rVV10": -6.6, "rev-vdW-DF2": -8.7, "RPBE+D4": -14.1, "spread": 7.5}, "perfect crystal": {"r²SCAN+rVV10": -15.6, "rev-vdW-DF2": -15.5, "RPBE+D4": -24.0, "spread": 8.5}}, "at_400_C": {"easiest direction": {"r²SCAN+rVV10": 2.4, "rev-vdW-DF2": 1.2, "RPBE+D4": -1.8, "spread": 4.2}, "perfect crystal": {"r²SCAN+rVV10": -2.7, "rev-vdW-DF2": -2.6, "RPBE+D4": -7.3, "spread": 4.7}}}}, "structures": {"of": "Co in place of Cu, with one Cu vacancy, at the interface, relaxed in r²SCAN+rVV10", "cell_A": [[-10.0695, 4.3602, 0.0], [1.2587, -10.9005, 0.0], [0.0, 0.0, 24.2559]], "interface_at_z_A": 12.13, "symbols": "S S S S S S S S S S S S Cu Cu Cu Cu Cu Cu Cu Cu Cu Cu Cu Cu Cu Cu Cu Cu Cu Cu Cu S S S S S S S S S S S S Mo Mo Mo Mo Mo Mo Mo Mo Mo Mo Mo Mo S S S S S S S S S S S S S S S S S S S S S S S S Mo Mo Mo Mo Mo Mo Mo Mo Mo Mo Mo Mo Cu Cu Cu Cu Cu Cu Cu Cu Cu Cu Cu Cu Cu Cu Cu Cu Cu Cu Cu Cu Cu Cu Cu Cu Cu Cu Cu Cu Cu Cu Cu Cu Cu Cu Cu Cu Cu Cu Cu Cu Cu Cu Cu Cu Cu Cu Cu Cu Cu Cu Cu Cu Cu Cu Cu Cu Cu Cu Cu Cu Cu Cu Cu Cu Cu Cu Cu Cu Cu Cu Cu Cu Cu Cu Cu Cu Cu Cu Cu Cu Cu Cu Cu Cu Cu Cu Cu Cu Cu Cu Cu Cu Cu Co", "lowest_form_A": [[8.03, 0.02, 22.65], [7.43, 5.4, 22.65], [6.18, 2.54, 22.6], [4.92, -0.33, 22.66], [6.81, -2.91, 22.71], [4.33, 5.06, 22.66], [3.08, 2.19, 22.65], [2.4, 7.62, 22.72], [1.15, 4.72, 22.71], [-0.12, 1.81, 22.71], [1.77, -0.74, 22.71], [-0.78, 7.24, 22.66], [6.22, -1.84, 0.75], [4.94, 0.29, 0.67], [3.61, 2.48, 0.67], [9.93, -3.97, 0.81], [8.74, -1.82, 0.81], [7.51, 0.34, 0.67], [6.18, 2.54, 0.63], [4.85, 4.73, 0.67], [3.63, 6.9, 0.78], [2.38, 0.31, 0.76], [1.13, 2.5, 0.81], [-0.06, 4.72, 0.76], [8.74, 2.59, 0.67], [7.41, 4.79, 0.67], [6.15, 6.94, 0.76], [2.37, 4.69, 0.75], [1.16, 6.92, 0.78], [-0.12, 9.12, 0.75], [2.41, 9.05, 0.78], [8.25, -1.81, 13.21], [7.62, 3.6, 13.3], [6.38, 0.76, 13.3], [5.13, -2.16, 13.18], [5.79, 6.13, 13.24], [4.54, 3.26, 13.29], [3.27, 0.4, 13.24], [2.63, 5.8, 13.17], [1.37, 2.91, 13.2], [0.09, -0.04, 13.21], [0.7, 8.34, 13.18], [-0.6, 5.44, 13.22], [8.05, -0.02, 14.84], [7.45, 5.44, 14.84], [6.18, 2.54, 14.89], [4.92, -0.37, 14.83], [6.81, -2.92, 14.8], [4.29, 5.08, 14.82], [3.03, 2.18, 14.84], [2.4, 7.62, 14.75], [1.14, 4.72, 14.78], [-0.12, 1.81, 14.79], [1.78, -0.73, 14.79], [-0.75, 7.26, 14.82], [8.28, -1.85, 16.36], [7.67, 3.63, 16.42], [6.38, 0.7, 16.42], [5.12, -2.21, 16.34], [5.76, 6.18, 16.38], [4.48, 3.28, 16.42], [3.23, 0.35, 16.38], [2.59, 5.82, 16.33], [1.33, 2.92, 16.36], [0.12, 0.01, 16.36], [0.75, 8.35, 16.34], [-0.52, 5.44, 16.37], [8.08, -0.03, 19.52], [7.45, 5.46, 19.52], [6.18, 2.54, 19.47], [4.9, -0.39, 19.52], [6.8, -2.9, 19.55], [4.29, 5.11, 19.52], [3.01, 2.17, 19.52], [2.4, 7.62, 19.56], [1.16, 4.71, 19.55], [-0.11, 1.81, 19.56], [1.76, -0.74, 19.55], [-0.72, 7.25, 19.52], [8.27, -1.82, 21.11], [7.65, 3.62, 21.04], [6.38, 0.72, 21.04], [5.12, -2.18, 21.11], [5.76, 6.17, 21.08], [4.51, 3.27, 21.04], [3.24, 0.36, 21.08], [2.62, 5.81, 21.11], [1.36, 2.9, 21.11], [0.1, -0.01, 21.11], [0.72, 8.34, 21.11], [-0.53, 5.44, 21.09], [7.45, -2.54, 2.81], [6.21, -0.36, 2.74], [4.93, 1.8, 2.69], [1.14, -0.36, 2.81], [-0.11, 1.81, 2.85], [8.71, -0.36, 2.79], [7.45, 1.82, 2.7], [6.17, 3.99, 2.7], [4.92, 6.16, 2.77], [3.68, -0.37, 2.77], [2.42, 1.79, 2.79], [1.15, 3.98, 2.82], [-0.12, 6.18, 2.77], [8.68, 4.0, 2.74], [7.42, 6.17, 2.79], [3.67, 3.96, 2.74], [2.4, 6.16, 2.79], [1.14, 8.36, 2.79], [3.68, 8.35, 2.79], [4.94, -1.09, 4.82], [3.69, 1.09, 4.82], [2.42, 3.26, 4.83], [8.7, -3.29, 4.86], [7.44, -1.09, 4.84], [6.19, 1.09, 4.79], [4.94, 3.25, 4.79], [3.68, 5.42, 4.82], [2.41, 7.62, 4.82], [1.16, 1.08, 4.86], [-0.11, 3.27, 4.86], [8.69, 1.09, 4.82], [7.44, 3.26, 4.79], [6.19, 5.42, 4.82], [4.93, 7.61, 4.83], [1.15, 5.44, 4.84], [-0.12, 7.62, 4.82], [8.7, 5.43, 4.83], [1.16, 9.81, 4.83], [6.19, -1.82, 6.88], [4.95, 0.36, 6.89], [3.7, 2.54, 6.89], [9.97, -4.02, 6.89], [8.7, -1.82, 6.89], [7.44, 0.36, 6.9], [6.2, 2.53, 6.89], [4.94, 4.7, 6.88], [3.68, 6.88, 6.86], [2.44, 0.36, 6.88], [1.17, 2.54, 6.89], [-0.11, 4.72, 6.9], [8.7, 2.53, 6.9], [7.45, 4.69, 6.89], [6.19, 6.87, 6.88], [2.43, 4.71, 6.88], [1.15, 6.89, 6.87], [-0.1, 9.06, 6.88], [2.42, 9.07, 6.87], [7.44, -2.57, 8.91], [6.2, -0.39, 8.97], [4.95, 1.8, 8.98], [1.19, -0.39, 8.91], [-0.09, 1.81, 8.9], [8.71, -0.35, 8.95], [7.46, 1.82, 8.99], [6.19, 3.98, 8.98], [4.92, 6.15, 8.93], [3.71, -0.4, 8.93], [2.44, 1.8, 8.93], [1.17, 4.01, 8.92], [-0.1, 6.19, 8.96], [8.73, 3.99, 8.97], [7.45, 6.14, 8.93], [3.68, 3.99, 8.96], [2.42, 6.19, 8.92], [1.19, 8.33, 8.92], [3.66, 8.32, 8.92], [8.71, -3.27, 10.9], [7.51, -1.15, 10.98], [6.25, 1.03, 11.03], [1.2, 9.78, 10.92], [1.16, 1.06, 10.9], [-0.06, 3.26, 10.92], [7.48, 3.3, 11.03], [6.15, 5.48, 10.99], [4.96, -1.2, 10.97], [3.68, 1.0, 10.99], [2.39, 3.23, 10.96], [1.21, 5.5, 10.94], [-0.01, 7.69, 10.99], [8.72, 5.5, 10.97], [4.9, 3.23, 11.03], [3.62, 5.46, 10.96], [4.9, 7.6, 10.91], [8.82, 1.1, 11.04]], "top_of_the_easiest_route_A": [[8.03, 0.02, 22.65], [7.43, 5.4, 22.65], [6.18, 2.54, 22.6], [4.92, -0.33, 22.66], [6.81, -2.91, 22.71], [4.33, 5.06, 22.66], [3.08, 2.19, 22.65], [2.4, 7.62, 22.72], [1.15, 4.72, 22.71], [-0.12, 1.81, 22.71], [1.77, -0.74, 22.71], [-0.78, 7.24, 22.66], [6.22, -1.84, 0.75], [4.94, 0.29, 0.67], [3.61, 2.48, 0.67], [9.93, -3.97, 0.81], [8.74, -1.82, 0.81], [7.51, 0.34, 0.67], [6.18, 2.54, 0.63], [4.85, 4.73, 0.67], [3.63, 6.9, 0.78], [2.38, 0.31, 0.76], [1.13, 2.5, 0.81], [-0.06, 4.72, 0.76], [8.74, 2.59, 0.67], [7.41, 4.79, 0.67], [6.15, 6.94, 0.76], [2.37, 4.69, 0.75], [1.16, 6.92, 0.78], [-0.12, 9.12, 0.75], [2.41, 9.05, 0.78], [8.3, -1.86, 13.18], [7.62, 3.62, 13.31], [6.38, 0.73, 13.23], [5.17, -2.16, 13.17], [5.78, 6.13, 13.28], [4.53, 3.28, 13.3], [3.26, 0.38, 13.22], [2.64, 5.79, 13.24], [1.38, 2.92, 13.22], [0.09, -0.04, 13.24], [0.69, 8.34, 13.22], [-0.57, 5.45, 13.22], [8.06, -0.03, 14.81], [7.44, 5.44, 14.87], [6.18, 2.53, 14.87], [4.92, -0.36, 14.81], [6.82, -2.92, 14.81], [4.29, 5.08, 14.86], [3.04, 2.18, 14.84], [2.41, 7.63, 14.78], [1.14, 4.72, 14.81], [-0.1, 1.81, 14.81], [1.78, -0.73, 14.81], [-0.76, 7.26, 14.84], [8.29, -1.83, 16.36], [7.66, 3.62, 16.43], [6.39, 0.69, 16.39], [5.13, -2.19, 16.35], [5.76, 6.19, 16.41], [4.49, 3.26, 16.42], [3.24, 0.35, 16.38], [2.59, 5.83, 16.38], [1.34, 2.91, 16.37], [0.12, 0.01, 16.38], [0.74, 8.35, 16.36], [-0.55, 5.43, 16.37], [8.08, -0.02, 19.52], [7.44, 5.47, 19.52], [6.18, 2.54, 19.47], [4.9, -0.38, 19.52], [6.8, -2.9, 19.55], [4.28, 5.11, 19.52], [3.01, 2.17, 19.52], [2.4, 7.63, 19.56], [1.16, 4.72, 19.55], [-0.12, 1.81, 19.56], [1.76, -0.74, 19.55], [-0.72, 7.25, 19.52], [8.27, -1.82, 21.11], [7.65, 3.62, 21.04], [6.38, 0.73, 21.04], [5.12, -2.18, 21.11], [5.76, 6.18, 21.09], [4.51, 3.27, 21.04], [3.24, 0.36, 21.08], [2.62, 5.81, 21.11], [1.36, 2.9, 21.11], [0.09, -0.01, 21.11], [0.72, 8.35, 21.11], [-0.54, 5.44, 21.09], [7.43, -2.51, 2.82], [6.18, -0.32, 2.73], [4.91, 1.84, 2.69], [1.11, -0.33, 2.82], [-0.14, 1.85, 2.86], [8.69, -0.32, 2.79], [7.42, 1.86, 2.69], [6.15, 4.03, 2.7], [4.89, 6.19, 2.78], [3.66, -0.33, 2.76], [2.39, 1.83, 2.79], [1.12, 4.01, 2.82], [-0.14, 6.22, 2.76], [8.65, 4.04, 2.74], [7.4, 6.21, 2.79], [3.64, 4.0, 2.74], [2.38, 6.19, 2.79], [1.12, 8.4, 2.79], [3.66, 8.39, 2.79], [4.9, -1.02, 4.81], [3.64, 1.16, 4.81], [2.37, 3.33, 4.84], [8.65, -3.22, 4.88], [7.4, -1.02, 4.84], [6.15, 1.17, 4.78], [4.89, 3.33, 4.79], [3.62, 5.5, 4.82], [2.37, 7.69, 4.82], [1.11, 1.15, 4.86], [-0.16, 3.34, 4.87], [8.65, 1.17, 4.81], [7.39, 3.34, 4.79], [6.14, 5.5, 4.83], [4.89, 7.68, 4.84], [1.1, 5.51, 4.83], [-0.16, 7.7, 4.81], [8.65, 5.51, 4.84], [1.12, 9.88, 4.83], [6.13, -1.72, 6.88], [4.87, 0.47, 6.85], [3.62, 2.64, 6.88], [9.89, -3.91, 6.91], [8.62, -1.72, 6.92], [7.38, 0.48, 6.87], [6.12, 2.64, 6.89], [4.86, 4.8, 6.89], [3.61, 6.99, 6.88], [2.37, 0.45, 6.88], [1.09, 2.63, 6.9], [-0.19, 4.82, 6.89], [8.63, 2.66, 6.87], [7.37, 4.82, 6.91], [6.12, 6.99, 6.92], [2.34, 4.81, 6.88], [1.08, 7.0, 6.86], [-0.17, 9.17, 6.87], [2.37, 9.17, 6.86], [7.32, -2.38, 9.0], [6.11, -0.2, 8.9], [4.85, 1.94, 8.96], [1.09, -0.25, 8.91], [-0.21, 1.93, 8.94], [8.57, -0.23, 8.97], [7.39, 1.97, 8.95], [6.1, 4.11, 8.99], [4.82, 6.25, 8.92], [3.65, -0.26, 8.92], [2.36, 1.9, 8.94], [1.05, 4.11, 8.92], [-0.2, 6.33, 8.91], [8.63, 4.15, 8.96], [7.34, 6.32, 8.99], [3.56, 4.09, 8.96], [2.33, 6.31, 8.9], [1.09, 8.48, 8.88], [3.62, 8.51, 8.95], [8.51, -3.0, 11.0], [6.16, 1.32, 10.97], [1.11, 9.96, 10.89], [1.04, 1.22, 10.92], [-0.24, 3.41, 10.93], [8.67, 1.26, 10.98], [7.42, 3.47, 11.04], [6.07, 5.56, 11.03], [3.63, 1.12, 10.98], [2.25, 3.33, 10.98], [1.03, 5.6, 10.91], [-0.12, 7.85, 10.96], [8.62, 5.69, 11.0], [4.78, 3.38, 11.03], [3.45, 5.5, 10.99], [2.34, 7.8, 10.9], [4.76, 7.52, 10.92], [6.1, -1.07, 11.13]]}, "run_times": ["r²SCAN+rVV10 stresses of the perfect crystal, for its lattice, in the DFT code (1 atoms): 5 s on 16 vCPUs (AMD EPYC).", "search for forms and paths on the learned potential PET-OMAT, 30 runs (107 to 187 atoms): 2 to 1,314 s each on 8 vCPUs (AMD EPYC, Intel Xeon).", "search for forms and paths on the learned potential PET-OMAT, 3 runs (185 to 187 atoms): 2 to 1,923 s each on 16 vCPUs (AMD EPYC, Intel Xeon).", "force constants on the learned potential PET-OMAT, from which DFT's optimiser starts, 34 runs (185 to 187 atoms): 28 to 117 s each on 8 vCPUs (AMD EPYC, Intel Xeon).", "r²SCAN+rVV10 relaxations of forms, paths and saddles in the DFT code, 37 runs (185 to 187 atoms): 43 to 291 s each on one H100.", "r²SCAN+rVV10 single point, with a search for lower electronic states, in the DFT code, 51 runs (107 to 187 atoms): 39 to 144 s each on one H100.", "rev-vdW-DF2 stresses of the perfect crystal, for its lattice, in the DFT code (1 atoms): 6 s on 16 vCPUs (AMD EPYC).", "rev-vdW-DF2 single point, with a search for lower electronic states, in the DFT code, 46 runs (107 to 187 atoms): 25 to 63 s each on one H100.", "RPBE+D4 stresses of the perfect crystal, for its lattice, in the DFT code (1 atoms): 6 s on 16 vCPUs (AMD EPYC).", "RPBE+D4 single point, with a search for lower electronic states, in the DFT code, 46 runs (107 to 187 atoms): 24 to 55 s each on one H100.", "r²SCAN+rVV10 relaxations of forms, paths and saddles in the DFT code, 19 runs (107 to 108 atoms): 245 to 2,351 s each on 8 vCPUs (AMD EPYC, Intel Xeon).", "r²SCAN+rVV10 single point, with a search for lower electronic states, in the DFT code (108 atoms): 1,373 s on 16 vCPUs (Intel Xeon).", "rev-vdW-DF2 single point, with a search for lower electronic states, in the DFT code (108 atoms): 724 s on 16 vCPUs (Intel Xeon).", "RPBE+D4 single point, with a search for lower electronic states, in the DFT code (108 atoms): 1,005 s on 16 vCPUs (Intel Xeon).", "r²SCAN+rVV10 single point, with a search for lower electronic states, in the DFT code (108 atoms): 32 s on one H200.", "rev-vdW-DF2 single point, with a search for lower electronic states, in the DFT code (108 atoms): 473 s on 8 vCPUs (AMD EPYC).", "RPBE+D4 single point, with a search for lower electronic states, in the DFT code (108 atoms): 356 s on 8 vCPUs (AMD EPYC)."]}